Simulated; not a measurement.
{"formula": "CsSr2UO5", "space_group": "Immm", "property": "magnetic ground state among collinear orders", "method": {"name": "r²SCAN+U (U = 1 eV on uranium)", "program": "dft", "known_error": "On oxides and halides of Ce and uranium we have tested it on only two measured magnets, which are too few to give its error."}, "notes": ["The moments are spins alone, and a site's is that within a sphere whose radius is about 0.4 of its atom's shortest bond.", "A label such as O2 counts that element's sites, in the structure's order.", "The values with spin–orbit coupling rest on a further run, with no atom moved and the spins started along c. All the others leave it out. A small change in an actinide's spin doesn't show that the coupling matters little.", "The moments on uranium are the spins alone, without the orbital moment, which opposes the spin and is usually as large or larger. The real moments on uranium, and their order, may be quite different, or they may vanish.", "In our tests on UO₂, CeO₂ and CeF₃, the gap in r²SCAN+U was about 1 to 3 eV too narrow (against the measured gaps in Chen and Kaltsoyannis, J. Phys. Chem. C 126, 11426, 2022; Lukens et al., Chemical Science, 2023; and Itoh et al., Journal of Luminescence, 2009).", "With spin–orbit coupling a gap in r²SCAN+U is usually too narrow, so it needn't be nearer the real one than the gap without."], "caution": "Some of these results are doubtful; see the notes after them.", "values": {"magnetic_order": "antiferromagnetic", "kind_of_order_is_decided_in_this_method": true, "net_moment_μB_per_formula_unit": 0.0, "site_moments_μB": {"U": [0.9, -0.9], "O2": [0.03, -0.03]}, "with_spin_orbit": {"sizes_of_spin_moments_μB": {"U": 0.84}}, "without_it_on_the_same_k_points": {"sizes_of_spin_moments_μB": {"U": 0.9}}, "list_of_orders": [{"order": "the ground state's order (spins opposed in all of the U–U pairs at 4.40 Å, none at 6.49 Å and half at 7.03 Å)", "energy_meV_per_magnetic_atom": -2.8}, {"order": "spins opposed in all of the U–U pairs at 4.40 Å, all at 6.49 Å and half at 7.03 Å", "energy_meV_per_magnetic_atom": -2.7}, {"order": "spins opposed in none of the U–U pairs at 4.40 Å, all at 6.49 Å and half at 7.03 Å", "energy_meV_per_magnetic_atom": -0.1}, {"order": "parallel spins", "energy_meV_per_magnetic_atom": 0}]}, "structure": {"cell": {"a": 4.397, "b": 6.485, "c": 11.672}, "sites": [["Cs", "2a", 0, 0, 0], ["Sr", "4j", 0.5, 0, 0.2755], ["U", "2c", 0.5, 0.5, 0], ["O", "2d", 0.5, 0, 0.5], ["O", "8l", 0, 0.2163, 0.3616]], "relaxed_in": "r²SCAN+U (U = 1 eV on uranium)", "starting_structure": "a calculated one from the Alexandria database"}, "ground_state": {"method": "r²SCAN+U", "program": "dft", "energy_above_hull_meV_per_atom": 0}, "notes_on_the_results": {"notes": ["By their coarse meshes of k-points, the list's energies can be several meV off.", "Spins are opposed in all of the U–U pairs at 4.40 Å. The spins form alternating (101) layers, 4.1 Å apart. The pairs that O bridges at over 140° are U–O–U at 4.40 Å (180°), all opposed.", "This is the lowest state found from six collinear starts. The list's distances and energies, per U, are from rougher runs with fewer k-points, on the structure relaxed from parallel spins. With the full k-points, and relaxed only where that promised a gain, this state lies 2.8 meV per U below parallel spins. Relaxing this order promised next to no gain, so its structure is the one to which the parallel start relaxed. The list leaves out further states, from +0.1 up.", "The electrons with a U may settle in several states, and this is the lowest that a search found in this cell."]}}